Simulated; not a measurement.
{"material": "amorphous Sb₃₉Ag₅Se₅₆", "nominal_atomic_percent": {"Ag": 5.0, "Sb": 39.0, "Se": 56.0}, "how_its_cells_were_made": "The learned potential PET-MAD-S 1.6 cooled 6 melts of about 100 atoms (starting temperature 1100 to 1200 K) at 8.3 to 9.3 K/ps, under 1 GPa and with its pressure corrected to DFT's, to 45% of their starting temperature, and then to 300 K in a few ps. VASP, in r²SCAN+rVV10 without spin, then relaxed each glass's atoms and volume at 0 K. The melts were cooled under a load, which was chosen to bring six trial glasses near their measured densities. So fast a quench leaves more disorder than a real glass has, and the composition may really crystallise or unmix.", "cell": "Number 2 of 6. One cell's values scatter about the glass's.", "atoms_in_the_cell": {"Ag": 5, "Sb": 39, "Se": 56}, "structure": {"method": "A learned potential's quench, last relaxed in r²SCAN+rVV10 by our DFT code.", "cubic_cell_side_angstrom": 14.429, "positions_angstrom": {"Ag": [[1.3, 0.45, 8.22], [11.72, 10.37, 3.68], [13.53, 11.62, 13.5], [10.71, 9.05, 6.8], [10.29, 1.04, 8.54]], "Sb": [[4.59, 11.57, 0.35], [12.77, 8.15, 0.06], [4.13, 5.85, 9.83], [2.58, 6.28, 1.56], [7.43, 7.23, 0.68], [8.06, 11.74, 8.51], [8.52, 10.66, 12.37], [12.82, 6.23, 2.26], [12.58, 3.18, 8.44], [11.41, 14.19, 1.28], [10.61, 3.39, 1.85], [1.39, 13.98, 0.45], [7.86, 0.64, 0.74], [10.51, 5.94, 13.16], [13.84, 14.4, 10.62], [0.22, 5.92, 10.27], [10.91, 12.82, 6.24], [1.51, 8.91, 12.98], [14.37, 9.96, 7.96], [1.5, 3.64, 11.62], [11.87, 7.89, 10.44], [8.95, 11.1, 1.93], [14.33, 2.27, 3.99], [4.81, 3.2, 6.68], [0.86, 13.18, 5.12], [4.92, 7.97, 13.78], [3.64, 11.77, 9.75], [4.68, 8.76, 7.21], [7.95, 6.89, 9.25], [0.91, 8.6, 4.27], [7.25, 6.62, 5.25], [6.23, 0.81, 4.07], [4.58, 3.19, 1.04], [4.05, 11.95, 4.95], [4.81, 14.11, 12.59], [8.76, 3.3, 6.83], [11.07, 13.39, 10.56], [7.18, 1.37, 9.99], [0.72, 4.49, 7.78]], "Se": [[4.11, 9.27, 1.47], [12.37, 3.58, 5.36], [0.01, 10.18, 11.35], [2.17, 7.63, 10.24], [2.33, 12.06, 13.42], [12.52, 7.7, 7.92], [13.12, 2.47, 10.99], [13.62, 14.29, 13.48], [6.85, 3.71, 4.99], [3.89, 4.73, 12.09], [2.18, 2.81, 9.14], [10.44, 2.29, 4.89], [6.39, 1.75, 12.47], [10.85, 5.47, 10.59], [11.09, 11.29, 12.12], [2.05, 3.81, 0.89], [5.49, 11.65, 7.85], [9.45, 5.79, 6.63], [11.44, 11.68, 8.57], [8.07, 3.13, 1.51], [4.86, 6.3, 6.15], [10.22, 5.91, 2.37], [1.61, 6.09, 3.94], [0.2, 6.62, 13.49], [7.64, 12.17, 14.39], [12.92, 0.65, 7.89], [9.37, 2.46, 10.48], [7.38, 8.58, 7.17], [9.42, 8.9, 10.01], [1.81, 12.25, 8.02], [6.34, 3.72, 8.76], [11.54, 3.71, 13.84], [9.23, 13.99, 2.81], [6.08, 12.64, 3.56], [9.38, 8.99, 0.16], [12.74, 7.94, 4.23], [5.36, 0.65, 6.52], [7.95, 5.67, 13.1], [2.13, 12.02, 3.12], [13.34, 14.28, 3.78], [3.85, 14.3, 10.2], [5.2, 10.28, 12.57], [4.65, 9.43, 4.72], [5.8, 7.75, 10.53], [1.62, 1.73, 5.75], [3.0, 1.22, 13.65], [5.06, 5.59, 2.13], [7.67, 12.83, 10.81], [0.19, 9.82, 0.83], [4.0, 1.8, 3.17], [11.49, 11.5, 1.32], [9.96, 0.41, 13.66], [1.49, 8.17, 6.79], [8.65, 13.93, 7.1], [9.61, 10.76, 5.33], [13.62, 11.06, 5.59]]}}, "density": {"method": "The volume that VASP's r²SCAN+rVV10 gave after the learned potential's quench.", "known_error": "It was about 4% under the measured density in 32 chalcogenide glasses and films.", "g_per_cm3": 5.37}, "thermal_conductivity": {"method": "Calculated by the harmonic theory of Allen and Feldman, in r²SCAN+rVV10 without spin, by our plane-wave PAW DFT code. That relaxed the cell's atoms again at its volume, to 0.003 eV/Å, and found its force constants by perturbation theory, at 420 eV and Γ. They were interpolated to 4×4×4 wavevectors, with the long-ranged forces of the Born charges. A mode's diffusivity sums its couplings to the others by the heat flux, and we gave that sum's delta function a Gaussian's standard deviation of 0.32 meV, which is four spacings of the lower half of the modes. The modes have Bose–Einstein statistics, and the structure is frozen at every temperature. Anharmonicity, the long free paths of sound waves, any electrons' heat and a film's interfaces are left out.", "known_error": "It usually reads low, and it failed its check on changes. For about 35 chalcogenide glasses and films at room temperature, it gave a median of about 0.75 of the measured value, and 0.6 to 1.15 for eight in ten. Most bulk selenides read about 0.7, as did Ge₂Sb₂Te₅, the best-measured film, while one laboratory's films and two Te-rich glasses mostly read high. It followed the changes among bulk Ge–Ga–Se glasses, but among like tellurides it did worse than assuming none. Other temperatures are unchecked, and many such glasses soften or crystallise below 600 K.", "at_300_k_w_per_m_k": 0.172, "along_x_y_and_z_at_300_k_w_per_m_k": [0.176, 0.182, 0.157], "by_temperature_w_per_m_k": {"100 K": 0.153, "150 K": 0.164, "200 K": 0.168, "250 K": 0.171, "300 K": 0.172, "400 K": 0.173, "500 K": 0.174, "600 K": 0.174}}, "dielectric_response": {"method": "Perturbation theory in r²SCAN+rVV10 by our DFT code, on one shifted k-point, with the ions' part from the harmonic modes at Γ. One soft mode can dominate that part in a cell.", "known_error": "These weren't checked against measurements, and defect levels in a quenched cell's gap can inflate them. In 99 chalcogenide cells the electronic constant was a median 6% above that of a method in VASP, and the static one 9%. In this cell, the program warned that the k-points may be too few for this response.", "electronic_dielectric_constant": 11.2, "static_dielectric_constant": 23.5, "mean_born_charges_e": {"Ag": 0.95, "Sb": 2.87, "Se": -2.08}}, "run_times": ["r²SCAN+rVV10 relaxation, perturbation theory with a field and Allen–Feldman sums in our DFT code (100 atoms): 3,843 s on 16 vCPUs (AMD EPYC)."]}